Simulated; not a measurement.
{"formula": "Nb2MnRh9", "space_group": "P4/mmm", "property": "Bader charges", "method": {"name": "r²SCAN, with Bader's analysis of the density", "program": "our DFT code", "known_error": "In our tests on over 100 crystals, our DFT code's and VASP's mean charges of an element differed by 0.01 e in the median, and by about 0.3 e at most, in perchlorates, where our DFT code's match a calculation with all the electrons."}, "notes": ["Sites are numbered by element in the order of the structure's list, and are given only where an element's atoms differ by 0.05 e or more.", "A Bader charge is not an oxidation state: in a salt it's usually smaller, and in an alloy it also counts how the atoms share the space.", "Our own script averages the atoms' charges, and gives any maximum of the density on a bond between two like atoms of a non-metal or metalloid to those atoms.", "Electrons between the atoms, as in an electride, count as an atom's unless the density has a maximum there.", "The remaining notes are on the crystal's structure and ground state.", "r²SCAN can give a metal moments that are too large, or that the real one lacks, and can choose the wrong order."], "caution": "The crystal's structure or ground state is in some doubt; see the notes after the results.", "values": {"mean_charges_e": {"Nb": 1.51, "Mn": 0.9, "Rh": -0.43}, "charges_of_unlike_sites_e": {"Rh1": -0.35, "Rh2": -0.48, "Rh3": -0.47, "Rh4": -0.41}, "mean_basin_volumes_Å3": {"Nb": 11.8, "Mn": 10.2, "Rh": 15.2}}, "structure": {"cell": {"a": 3.852, "c": 11.522}, "sites": [["Nb", "2g", 0, 0, 0.3289], ["Mn", "1a", 0, 0, 0], ["Rh", "1c", 0.5, 0.5, 0], ["Rh", "2e", 0, 0.5, 0.5], ["Rh", "2h", 0.5, 0.5, 0.3334], ["Rh", "4i", 0, 0.5, 0.1661]], "relaxed_in": "r²SCAN", "starting_structure": "a calculated one from the Alexandria database"}, "ground_state": {"method": "r²SCAN", "program": "our DFT code", "energy_above_hull_meV_per_atom": 4, "magnetic_order": "ferromagnetic", "kind_of_order_is_decided_in_this_method": false}, "notes_on_the_results": {"notes": ["The remaining notes are on the crystal's structure and ground state.", "The magnetic order is undecided, since the lowest states are too close to rank with confidence."]}, "run_times": {"this_property": ["Our DFT code, r²SCAN single point with Bader charges (12 atoms, 1,024 k-points, spin-polarised): 41 s on 16 vCPUs (AMD EPYC)."]}}